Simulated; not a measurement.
{"formula": "Tl2Cu2PuSe4", "space_group": "C2/m", "property": "Bader charges", "method": {"name": "r²SCAN+rVV10, with Bader's analysis of the density", "program": "our DFT code", "known_error": "In our tests on over 100 crystals, our DFT code's and VASP's mean charges of an element differed by 0.01 e in the median, and by about 0.3 e at most, in perchlorates, where our DFT code's match a calculation with all the electrons."}, "notes": ["Sites are numbered by element in the order of the structure's list, and are given only where an element's atoms differ by 0.05 e or more.", "A Bader charge is not an oxidation state: in a salt it's usually smaller, and in an alloy it also counts how the atoms share the space.", "Our own script averages the atoms' charges, and gives any maximum of the density on a bond between two like atoms of a non-metal or metalloid to those atoms.", "Electrons between the atoms, as in an electride, count as an atom's unless the density has a maximum there.", "The values leave out spin–orbit coupling.", "The remaining notes are on the crystal's structure and ground state.", "A partly filled 5f shell has several states in r²SCAN, and a calculation can end in one that is up to 0.1 eV per atom above the lowest, with another gap and another ranking of the magnetic orders.", "r²SCAN puts the filled 5f levels of plutonium too high and the empty ones too low, which can close a gap.", "r²SCAN+rVV10 can give a metal moments that are too large, or that the real one lacks, and can choose the wrong order."], "caution": "The crystal's structure or ground state is in some doubt; see the notes after the results.", "structure": {"cell": {"a": 14.594, "b": 4.007, "c": 7.919, "beta": 108.89}, "sites": [["Tl", "4i", 0.1371, 0, 0.5618], ["Cu", "4i", 0.3163, 0, 0.0085], ["Pu", "2a", 0, 0, 0], ["Se", "4i", 0.2019, 0, 0.1829], ["Se", "4i", 0.4757, 0, 0.2371]], "relaxed_in": "r²SCAN+rVV10", "starting_structure": "a calculated one from the Alexandria database"}, "values": {"mean_charges_e": {"Tl": 0.57, "Cu": 0.37, "Pu": 1.74, "Se": -0.9}, "charges_of_unlike_sites_e": {"Se1": -0.85, "Se2": -0.96}, "mean_basin_volumes_Å3": {"Tl": 29.5, "Cu": 13.6, "Pu": 19.6, "Se": 28.3}}, "ground_state": {"method": "r²SCAN+rVV10", "program": "our DFT code", "energy_above_hull_meV_per_atom": 0, "magnetic_order": "antiferromagnetic", "kind_of_order_is_decided_in_this_method": false}, "notes_on_the_results": {"notes": ["The remaining notes are on the crystal's structure and ground state.", "The ground state's moments on plutonium are the spins alone, without the orbital moments that spin–orbit coupling brings. The real moments on plutonium, and their order, may be quite different, or they may vanish.", "The magnetic order is undecided, since the lowest states are too close to rank with confidence."]}, "run_times": {"this_property": ["Our DFT code, r²SCAN+rVV10 single point with Bader charges (18 atoms, 216 k-points, spin-polarised): 2.9 min on 16 vCPUs (AMD EPYC)."]}}